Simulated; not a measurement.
{"property": "formation energy and charge levels of a defect in a 2D semiconductor or insulator", "host": "monolayer PdSe₂ (pentagonal)", "formula": "PdSe2", "defect": "an adatom of H", "symbol": "H_ad", "series": ["Adatoms on monolayer PdSe₂, with what is put in changing", "Monolayers with H as an adatom, with the host changing"], "method": "Plane-wave PAW DFT in our DFT code, on a free-standing monolayer that repeats only in its plane, with no symmetry and no vibrations. r²SCAN+rVV10 made 122 rough relaxations in a cell of 48 sites at one k-point, from different sites, remade bonds, random moves and net spins, and from the lowest neutral shapes among 120 relaxations in the learned potential PET-MAD and in another. r²SCAN+rVV10 relaxed the lowest few at each charge in the main cell of 72 sites at Γ, and HSE06, which has no dispersion here, relaxed the lowest few of those, and each charge's shape at the next. r²SCAN+rVV10 also tried HSE06's lowest. rev-vdW-DF2 relaxed only r²SCAN+rVV10's lowest, or failing that HSE06's. Each of these three functionals has its own lattice, which is held. Forces were brought under 0.025 eV/Å. The charges from −2 to +2 were tried. The screened hybrid is a single point on HSE06's structure. It is r²SCAN with a share of exact exchange that follows the sheet's calculated screening, from 7% at short range to 100% at long range. Spin–orbit coupling is only in the values that name it, which are single points with any moment along the normal. Each listed charge's lowest state in the main cell was tested by our DFT code's search for lower electronic states. A charged cell is corrected to a lone defect by our own form of the dielectric-slab correction (after Komsa and others, Phys. Rev. X 4, 031044), with r²SCAN+rVV10's static polarisabilities and the far atoms' potentials.", "lab_check_and_known_error": "This kind missed its lab check for levels, sites and ionisation energies, and passed it for the type of doping. The levels were measured by tunnelling in Mo and W dichalcogenides on substrates, while these sheets are free, and are themselves uncertain by 0.1 to 0.35 eV. With spin–orbit shifts added, HSE06's one-electron levels missed 21 measured depths by 0.30 eV on average (14% of the gap, against a mark of 10%), mostly by being shallower, and ordered 87% of clearly different pairs rightly. Its charge transition levels missed 12 by 0.29 eV (15%), the screened hybrid's by 0.27 (14%), and both ordered only 55% rightly. HSE06 had the measured type of doping in 24 of 26 cases, and the site, shape or spin in 10 of 14, some of them measured on thicker crystals, and two hosts' ionisation energies missed by 3% on average. Before doubtful measurements were set aside those were 25 of 29, 10 of 15 and, for three hosts, 6%. No formation energy was checked against a measurement. In r²SCAN+rVV10, and mostly in Mo and W dichalcogenides, a cell about twice as large moved formation energies and levels by 0.02 eV on average (under 1% of the mean energy or gap), though a shallow carrier's can move by 0.2. In that functional VASP repeated 49 formation energies to 0.02 eV on average (0.7% of their mean size), and 99 levels to under 0.01 eV (0.3% of the gap). In 59 cases from across this kind, a search with three times the starts found an HSE06 state that was over 0.1 eV lower (4% of a typical gap) at 10 of 195 charges, by up to 0.85 eV, though at none in a Mo or W dichalcogenide.", "definitions": "A defect counts as named while its guests stay near their sites and no other atom leaves its own by most of a bond. Other defects of the same atoms, such as swaps, weren't searched in full. Charge transition levels are thermodynamic, between the lowest shapes and spins found at each charge, and include the weakly screened energy of charging a sheet in vacuum. Of the band gaps, only the screened hybrid's and G₀W₀'s have that energy too, so a level just beyond another method's edge (a negative depth) can be inside a free sheet's gap. The screened hybrid's depths can be a few tenths of an eV too large, as its gap is mostly wider than G₀W₀'s and lacks spin–orbit coupling. A substrate or a dielectric would narrow the gap, and make donors and acceptors shallower. A carrier spreads over the cell if its mean weight on the outer half of the atoms is over 60% of that on all. A charge that is only such a carrier isn't counted, and a method that doesn't hold a charge has no value for its levels. A defect that is positive at mid-gap acts as a donor, and one that is negative as an acceptor, while a neutral one may still be a deep trap. There two charges are given where a level lies within 0.1 eV, and a neutral defect's spread carrier counts as given up. The screening length is 2π times the in-plane polarisability. One-electron levels are Kohn–Sham eigenvalues above that method's valence band, aligned by the far atoms with no charge correction. They're among the ten bands on either side of the last filled one, less those that spread over the cell. Without spin or spin–orbit coupling each holds two electrons. HSE06's solid reservoirs have r²SCAN+rVV10's cells, which are scaled to its own minimum unless they hold layers, chains or molecules. In a limit that is rich in one of the host's elements, the monolayer sets the other's, and no further compound is considered. A method in which the monolayer is unstable against its elements has no such limits. Heights count from the bent sheet, and nearest atoms are in Å from the defect's middle, with z along the normal. Moments are Hirshfeld's. A small v is a vacancy.", "notes": ["HSE06 suits metals poorly, so its formation energies that rest on metallic Pd are less sure, though the levels don't rest on that. In HSE06, r²SCAN+rVV10 and rev-vdW-DF2 that metal has a cohesion of about 3.0, 4.4 and 4.0 eV an atom.", "H_ad(-1) is counted, in r²SCAN+rVV10 and the runs that start from it, with another shape. There: One H lies in the sheet's middle plane, bridging two atoms, with 2 Se at 1.73 Å. Of the host's atoms, these have drawn apart: Se–Se from 2.39 to 3.45 Å. The sheet bends by 0.4 Å across the cell.", "At the charge +2, r²SCAN+rVV10 didn't hold a further hole at the defect.", "At the charge -2, r²SCAN+rVV10 didn't hold a further electron at the defect."], "host_values": {"lattice_constants_Å": {"HSE06": [5.681, 5.846], "r²SCAN+rVV10": [5.642, 5.846], "rev-vdW-DF2": [5.678, 5.882]}, "bonds_in_HSE06_Å": {"Se–Se": [2.37], "Pd–Se": [2.43, 2.44]}, "band_gap_eV": {"HSE06": 2.21, "screened hybrid": 2.8, "r²SCAN+rVV10": 1.61, "rev-vdW-DF2": 1.39, "r²SCAN+rVV10 with spin–orbit coupling": 1.6, "G₀W₀ from r²SCAN, on HSE06's structure": 2.54}, "valence_band_from_the_vacuum_eV": {"HSE06": -5.97, "screened hybrid": -6.3, "r²SCAN+rVV10": -5.61, "rev-vdW-DF2": -5.6, "r²SCAN+rVV10 with spin–orbit coupling": -5.61}, "static_screening_length_in_r²SCAN+rVV10_Å": 28.5, "formation_energy_eV_per_formula_unit": {"HSE06": -1.3, "r²SCAN+rVV10": -0.51, "rev-vdW-DF2": -0.38}}, "states": [{"charge": 1, "method": "HSE06", "net_spin_μB": 0, "structure": "One H lies 1.07 Å beyond the sheet's outer plane of atoms, leaning from its nearest atom, with 1 Se at 1.48 Å.", "Bader_charges_e": ["H -0.02"], "charge_correction_eV": 0.69, "nearest_atoms": ["H 0.00 0.00 1.68", "Se 0.43 -0.34 0.31", "Se -0.93 1.17 -0.91", "Pd -0.26 -2.59 -0.13", "Pd 2.68 0.41 -0.05", "Se 2.04 2.65 0.67", "Pd -3.08 0.37 -0.09", "Pd -0.20 3.32 -0.07"], "next_states_found": [{"higher_by_eV": {"HSE06": 0.37}, "net_spin_μB": 0, "structure": "One H lies 0.72 Å from the sheet's middle plane, bridging two atoms, with 1 Se at 1.62 Å and 1 Pd at 1.70 Å. The sheet bends by 0.2 Å across the cell."}, {"higher_by_eV": {"HSE06": 1.37}, "net_spin_μB": 0, "structure": "One H lies 1.55 Å beyond the sheet's outer plane of atoms, leaning from its nearest atom, with 1 Se at 1.48 Å. Of the host's atoms, these have drawn apart: Se–Se from 2.37 to 3.16 Å. The sheet bends by 0.4 Å across the cell."}]}, {"charge": 0, "method": "HSE06", "net_spin_μB": 1, "structure": "One H lies 1.56 Å beyond the sheet's outer plane of atoms, leaning from its nearest atom, with 1 Se at 1.48 Å. Of the host's atoms, these have drawn apart: Se–Se from 2.37 to 3.19 Å. The sheet bends by 0.3 Å across the cell.", "largest_moments_μB": ["Se 0.71", "Pd 0.08", "Pd 0.05"], "Bader_charges_e": ["H -0.08"], "nearest_atoms": ["H 0.00 0.00 2.50", "Se -0.77 0.52 1.34", "Se 0.79 -2.40 1.04", "Pd 1.31 1.29 0.23", "Pd -1.42 -1.65 0.38", "Se 1.92 -0.96 -0.47"], "next_states_found": [{"higher_by_eV": {"HSE06": 0.01}, "net_spin_μB": 1, "structure": "One H lies 0.36 Å beyond the sheet's outer plane of atoms, leaning from its nearest atom, with 1 Se at 1.48 Å. Of the host's atoms, these have drawn apart: Se–Se from 2.37 to 3.47 Å. The sheet bends by 0.4 Å across the cell."}]}, {"charge": -1, "method": "HSE06", "net_spin_μB": 0, "structure": "One H lies 1.53 Å beyond the sheet's outer plane of atoms, leaning from its nearest atom, with 1 Se at 1.50 Å. Of the host's atoms, these have drawn apart: Se–Se from 2.37 to 3.22 Å. The sheet bends by 0.3 Å across the cell.", "Bader_charges_e": ["H -0.14"], "charge_correction_eV": 0.69, "nearest_atoms": ["H 0.00 0.00 2.50", "Se -0.83 0.58 1.40", "Se 0.71 -2.35 1.10", "Pd 1.23 1.33 0.25", "Pd -1.50 -1.58 0.44", "Se 1.84 -0.92 -0.43"], "next_states_found": [{"higher_by_eV": {"HSE06": 0.0}, "net_spin_μB": 0, "structure": "One H lies in the sheet's middle plane, bridging two atoms, with 2 Se at 1.70 and 1.75 Å. Of the host's atoms, these have drawn apart: Se–Se from 2.37 to 3.45 Å. The sheet bends by 0.3 Å across the cell."}]}], "lowest_neutral_shapes_of_the_search": [{"method": "r²SCAN+rVV10, roughly, in the small cell", "above_the_lowest_eV": 0.0, "net_spin_μB": 1, "structure": "One H lies 1.56 Å beyond the sheet's outer plane of atoms, leaning from its nearest atom, with 1 Se at 1.48 Å. Of the host's atoms, these have drawn apart: Se–Se from 2.39 to 3.22 Å. The sheet bends by 0.3 Å across the cell."}, {"method": "r²SCAN+rVV10, roughly, in the small cell", "above_the_lowest_eV": 0.0, "net_spin_μB": 1, "structure": "One H lies 0.37 Å beyond the sheet's outer plane of atoms, leaning from its nearest atom, with 1 Se at 1.48 Å. Of the host's atoms, these have drawn apart: Se–Se from 2.39 to 3.48 Å. The sheet bends by 0.3 Å across the cell."}, {"method": "r²SCAN+rVV10, roughly, in the small cell", "above_the_lowest_eV": 0.41, "net_spin_μB": 1, "structure": "One H lies 0.98 Å beyond the sheet's outer plane of atoms, leaning from its nearest atom, with 1 Pd at 1.65 Å."}, {"method": "r²SCAN+rVV10, roughly, in the small cell", "above_the_lowest_eV": 0.51, "net_spin_μB": 1, "structure": "One H lies 0.52 Å from the sheet's middle plane, with 1 Se at 1.55 Å and 1 Pd at 1.86 Å. Of the host's atoms, these have drawn apart: Se–Se from 2.39 to 2.99 Å. The sheet bends by 0.2 Å across the cell."}], "run_times": ["r²SCAN+rVV10 single point in our DFT code (48 atoms): 26 s on 4 vCPUs (AMD EPYC).", "r²SCAN+rVV10 rough relaxations of the search, up to eight in turn, in our DFT code, 21 runs (49 atoms): 80 to 1,688 s each on 4 vCPUs (AMD EPYC, Intel Xeon).", "relaxations with a learned potential, and not DFT (49 atoms): 20 s on one shared H100.", "relaxations with the learned potential PET-MAD, and not DFT (49 atoms): 253 s on 16 vCPUs (AMD EPYC).", "r²SCAN+rVV10 single point in our DFT code, 5 runs (72 to 73 atoms): 35 to 99 s each on 16 vCPUs (AMD EPYC).", "r²SCAN+rVV10 relaxation in our DFT code, 10 runs (73 atoms): 60 to 227 s each on 16 vCPUs (AMD EPYC, Intel Xeon).", "HSE06 single point in our DFT code (72 atoms): 16 s on one H100.", "HSE06 relaxation in our DFT code, 8 runs (73 atoms): 16 to 34 s each on one H200.", "HSE06 search for a lower electronic state in our DFT code, 3 runs (73 atoms): 44 to 50 s each on one H200.", "r²SCAN+rVV10 search for a lower electronic state in our DFT code, 5 runs (73 atoms): 135 to 368 s each on 16 vCPUs (AMD EPYC, Intel Xeon).", "screened hybrid single point in our DFT code (72 atoms): 30 s on one H200.", "screened hybrid single point with a search for a lower electronic state in our DFT code, 3 runs (73 atoms): 46 to 115 s each on one H200.", "rev-vdW-DF2 single point in our DFT code (72 atoms): 33 s on 16 vCPUs (AMD EPYC).", "rev-vdW-DF2 relaxation with a search for a lower electronic state in our DFT code, 3 runs (73 atoms): 58 to 166 s each on 16 vCPUs (AMD EPYC).", "r²SCAN+rVV10 spin–orbit single point in our DFT code (72 atoms): 17 s on one H100.", "r²SCAN+rVV10 spin–orbit single point with a search for a lower electronic state in our DFT code, 3 runs (73 atoms): 19 to 36 s each on one H200.", "HSE06 search for a lower electronic state in our DFT code, 2 runs (73 atoms): 1,488 to 1,793 s each on 16 vCPUs (AMD EPYC)."]}